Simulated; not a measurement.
{"formula": "AgUI6", "space_group": "P-31m", "property": "refractive index and optical absorption", "method": {"name": "r²SCAN+rVV10 by independent particles, moved to HSE06's gap, without excitons, local fields, phonons or spin–orbit coupling", "program": "dft", "known_error": "We have no test on magnets, and in our tests on 54 other crystals with direct gaps over 1.2 eV, it missed the refractive index measured below the gap by 3% on average."}, "notes": ["Spin–orbit coupling, which is left out, splits a partly filled f shell, and may change the gap and this spectrum markedly.", "The onsets share the error of HSE06's gap. We have no test on such magnets, and in our tests on four magnetic dioxides of actinides HSE06 missed the measured gap by 0.3 eV on average.", "The remaining notes are on the crystal's structure and ground state.", "A partly filled 5f shell has several states in r²SCAN, and a calculation can end in one that is up to 0.1 eV per atom above the lowest, with another gap and another ranking of the magnetic orders.", "The ground state's moments on uranium are the spins alone, without the orbital moments that spin–orbit coupling brings. The real moments on uranium, and their order, may be quite different, or they may vanish.", "r²SCAN puts the filled 5f levels of uranium too high and the empty ones too low, so the real gap may be much wider than r²SCAN's, as it was by 1.5 to 2 eV in our tests of three dioxides.", "r²SCAN+rVV10 can choose the wrong magnetic order, or give one to a crystal that really has none."], "caution": "Some of these results are doubtful; see the notes after them.", "values": {"refractive_index_at_long_wavelengths": 2.4, "electronic_permittivity": 5.75, "refractive_index_at_589_nm": 2.51, "refractive_index_at_589_nm_by_polarisation": {"across c": 2.61, "along c": 2.28}, "birefringence_at_long_wavelengths": 0.121, "birefringence_at_589_nm": 0.365, "abbe_number": null, "onset_of_direct_absorption_at_1_per_μm_eV": 1.58, "onset_above_band_gap_eV": 0.11, "onset_of_direct_absorption_at_10_per_μm_eV": 1.81, "direct_absorption_at_589_nm_per_μm": 7.9, "efficiency_of_an_ideal_solar_cell_0.5_μm_thick_by_direct_absorption_percent": 29.6}, "structure": {"cell": {"a": 7.268, "c": 6.99}, "sites": [["Ag", "1a", 0, 0, 0], ["U", "1b", 0, 0, 0.5], ["I", "6k", 0.3299, 0, 0.258]], "relaxed_in": "r²SCAN+rVV10", "starting_structure": "a guess, made by putting other elements into another crystal's structure, and relaxing or resizing it with learned potentials"}, "ground_state": {"method": "r²SCAN+rVV10", "program": "dft", "energy_above_hull_meV_per_atom": 0, "magnetic_order": "antiferromagnetic"}, "notes_on_the_results": {"notes": ["Every transition is moved up by 0.68 eV, which makes the least direct gap 1.48 eV, as in HSE06. That is also its band gap, to within 0.02 eV.", "The transition across r²SCAN+rVV10's least direct gap is weak: its Kane energy 2|p|²/m is 0.03 eV, as a mean over polarisations (0.01 across c and 0.08 along c). That is summed over the 2 transitions within about 0.03 eV of the lowest. The first transition at that point whose mean Kane energy is 1 eV or more lies 2.58 eV higher.", "Some polarisation reaches 1 per μm at 1.49 eV, and at 1.67 eV all of them do, a spread of 0.18 eV. By axis, it is first reached at 1.66 eV across c and 1.49 eV along c.", "Up to 8 eV, the mean ε₂, smoothed by 0.1 eV, has peaks of 2.7 at 1.9 eV, 3.7 at 2.8 eV, 4.0 at 4.3 eV and 5.3 at 5.4 eV.", "Light of 589 nm lies above the direct gap, so the index there is the real part of a complex one, which we haven't tested and which can change fast with the wavelength. The mean index rises by 0.0428 from 656 to 486 nm, for an Abbe number of 35.3, which doesn't count, since the crystal absorbs at or near those wavelengths.", "Sunlight (AM1.5G) offers 30.0 mA/cm² above the band gap of 1.47 eV, of which a film 500 nm thick on a mirror, with no reflection at its front, absorbs 27.4. With only the radiative loss of a perfect absorber with that gap, a film's efficiency would be 29.6%.", "In a magnet one shift for all transitions is crude, and those within an ion's own shell, which colour many such crystals, are missing. Local fields would lower the index and the absorption most for light polarised perpendicular to its chains. With uranium, spin–orbit coupling could lower the edge by anything from almost nothing to about 1.2 eV, and no value from this spectrum is corrected for that. If p, d or f levels of uranium and I form a band edge, spin–orbit coupling mixes them, which can brighten a weak or forbidden transition, though not one that parity forbids, and can shrink the spread between polarisations. r²SCAN+rVV10 misplaces the f levels of uranium, so the transitions from or to them are unreliable.", "The order of its spins splits polarisations that the given structure makes alike, so the spread of the onsets is unsure, and the birefringence may owe something to that order.", "The remaining notes are on the crystal's structure and ground state.", "The ground state's band edges weren't searched for again with spin–orbit coupling, so its gap with that may be too wide."]}, "run_times": {"this_property": ["HSE06 single point with band energies, 2 runs (16 atoms, 12 k-points, bands at 7 k-points, spin-polarised): 12 to 26 min each on 32 vCPUs (Intel Xeon).", "PBEsol+U single point, 2 runs (16 atoms, 4 k-points, spin-polarised): 29 s to 4.4 min each on 4 vCPUs (Intel Xeon).", "PBEsol+U search for the lowest filling of the orbitals (16 atoms, 4 k-points, spin-polarised, light settings): 3.6 min on 4 vCPUs (Intel Xeon).", "r²SCAN+rVV10 single point with independent-particle optics, 2 runs (16 atoms, 96 k-points, spin-polarised): 2.5 min (1 k-point for the optics, 53 empty bands) and 35 min (131 empty bands, k·p interpolation between the k-points) on 16 vCPUs.", "Together these used 31 vCPU-hours."]}}